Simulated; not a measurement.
{"material": "amorphous La₂Hf₂O₇", "defect": "interstitial Na", "method": "These results are calculated by density functional theory, in the hybrid HSE06 unless a key names another functional. The film is modelled by 6 periodic cells, with no surface, which were chosen from 8 for a low energy and a wide gap. First the learned potential PET-MAD-S 1.6 quenched them from the melt at about 80 K/ps, with springs to keep hot anions from pairing. r²SCAN then aged each by keeping whichever of over 100 local disturbances lowered it, and r²SCAN+rVV10 relaxed it to zero stress. Plain r²SCAN then relaxed its atoms once more. Each site is a random hollow of a cell. The film only relaxes about the defect, and isn't melted or annealed with it, so an impurity that was there during growth may be bonded otherwise. The search can move the defect by a bond or more, and to another place at each charge. Our plane-wave PAW DFT code relaxed each charge at fixed volume and spin, first in r²SCAN (500 eV) from distorted starts and from the neighbouring charges' structures, and then in HSE06 (450 eV) from the best of those, at Γ. Spin–orbit coupling and zero-point motion are left out. Charged cells have Kumagai and Oba's correction, and vertical levels that of Gake et al., both in our own code, with the film's dielectric constants from perturbation theory in r²SCAN, at Γ in one to three of its cells.", "known_error": "In our tests, mostly on vacancies, H and main-group guests in oxides and nitrides, a site's thermodynamic level in HSE06 moved by 0.05 eV in VASP at the same structures (root mean square), by 0.2 in a cell four times as large, and by 0.2 with 60% more starts, which moved a mean of six sites by 0.1. Most hardly moved, and a few by 1 eV or more. Those starts moved HSE06's vertical levels by 0.4 eV, and formation energies in both HSE06 and r²SCAN by 0.2, apart from two sites in Si₃N₄. Where we compared them, HSE06's gaps of such cells lay from about 1.5 eV under measured ones (SiO₂ and AlN) to about 1 over (Nb₂O₅), so whether a level near an edge is in a real film's gap isn't settled.", "check_against_measurements": "In HSE06, eleven vertical levels in amorphous oxides were 0.9 eV from measured absorption, photoemission and detrapping energies (root mean square), which misses our bar of 0.6, though an absorption also has the attraction that these leave out. The error in a change was 1.2 eV, against 2.1 for predicting none. HSE06's thermodynamic levels in two silicate glasses failed against redox potentials in melts: under 80% of pairs were in order, and changes were worse than predicting none. A melt compensates each charge and these cells don't, and the errors follow the defect's charge, by about 1 eV for each unit.", "definitions": "A level is the Fermi level at which two relaxed charges are equal in energy, whatever barrier lies between them. A vertical level keeps the atoms of its first charge, and has no attraction between electron and hole. Each method's edges are its own highest filled and lowest empty levels of the same cell with nothing added. They can be tail states, and they and the film's own traps can lie on the miscoordinated atoms that a fast quench leaves. U is the level at which a charge gains an electron less that at which it loses one. It is given only at sites where every carrier is on or beside the defect, and the spin on the Na changes in both steps with no bond between anions made or broken, so its mean needn't be the difference of the mean levels. A carrier counts as spread if under about half of it lies in a sphere of 15 atoms' volume. So small a cell can't hold a shallow, hydrogen-like state. A state with no unpaired electron is spin-restricted. Each method has its own state of each charge, which is the lowest that it found, except that one with a spread carrier has to be 0.7 eV lower to count, and one with a carrier trapped elsewhere 0.5 eV. Charges that weren't tried can be lower, as the film itself can trap further carriers. A bond is any contact within 0.45 Å of the covalent radii's sum that no third atom bridges at over 80°. Formation energies have the Fermi level at the method's own valence edge, and exchange atoms with bcc Na. They leave out what the glass itself gained, where undoing the defect shows a gain. If the Na held all the change, its formal valence would be the charge. An atom's spin or share is that in its Voronoi cell.", "charges_tried": ["+1", "0"], "site": "3 of 6", "place_angstrom": [11.06, 9.32, 0.45], "the_host_cells_atoms_by_number_of_bonds_in_r2scan": {"Hf": {"5": 3, "6": 16, "7": 1}, "La": {"5": 1, "6": 3, "7": 7, "8": 8, "9": 1}, "O": {"3": 20, "4": 47, "5": 3}}, "structure_before_relaxing_made_from_the_r2scan_host": {"lattice_angstrom": [[11.878, 0.213, 0.035], [0.215, 11.761, 0.107], [0.031, 0.102, 11.601]], "positions_angstrom": {"Hf1": [8.32, 0.22, 1.72], "Hf2": [8.9, 5.42, 9.93], "Hf3": [9.6, 3.2, 1.26], "Hf4": [8.86, 8.99, 3.37], "Hf5": [3.09, 10.81, 6.84], "Hf6": [11.25, 7.83, 5.2], "Hf7": [8.63, 0.11, 5.78], "Hf8": [8.34, 3.37, 7.38], "Hf9": [8.2, 1.29, 10.08], "Hf10": [3.01, 11.13, 1.53], "Hf11": [10.87, 5.51, 7.36], "Hf12": [6.69, 7.65, 9.82], "Hf13": [4.72, 1.98, 1.8], "Hf14": [6.96, 2.97, 3.93], "Hf15": [0.87, 2.73, 1.65], "Hf16": [2.46, 3.64, 7.59], "Hf17": [12.36, 8.85, 8.2], "Hf18": [5.81, 8.55, 2.03], "Hf19": [3.46, 4.99, 1.31], "Hf20": [4.3, 4.86, 4.51], "La21": [11.92, 11.23, 11.11], "La22": [5.7, 1.19, 7.35], "La23": [5.98, 11.13, 4.28], "La24": [7.05, 5.65, 1.49], "La25": [11.6, 6.52, 1.8], "La26": [3.09, 8.28, 11.35], "La27": [5.18, 4.05, 9.68], "La28": [0.02, 12.08, 7.2], "La29": [9.1, 9.24, 11.42], "La30": [11.3, 2.83, 9.51], "La31": [7.27, 6.34, 5.54], "La32": [2.79, 1.07, 9.82], "La33": [2.66, 8.25, 4.17], "La34": [1.42, 5.57, 10.1], "La35": [-1.32, 3.19, 4.52], "La36": [8.71, 8.99, 7.62], "La37": [4.11, 7.35, 7.68], "La38": [5.72, 10.82, 10.55], "La39": [2.62, 1.7, 4.64], "La40": [11.44, -0.19, 3.33], "O41": [7.03, 1.4, 5.2], "O42": [1.76, 3.27, 9.64], "O43": [10.84, 7.6, 7.4], "O44": [2.39, 10.52, -0.37], "O45": [8.33, 1.93, 0.34], "O46": [7.36, 10.03, 2.22], "O47": [9.73, 1.57, 2.54], "O48": [10.02, 0.65, 9.77], "O49": [0.94, 5.0, 7.61], "O50": [10.21, 10.87, 1.39], "O51": [0.65, 0.71, 9.46], "O52": [1.02, 7.27, 0.22], "O53": [3.57, 5.73, 11.05], "O54": [6.6, 7.38, 7.77], "O55": [8.24, 3.83, 5.38], "O56": [6.61, 1.35, 2.47], "O57": [8.28, 1.33, 7.6], "O58": [9.63, 7.95, 1.83], "O59": [4.84, 8.41, 9.79], "O60": [9.13, 5.0, 0.32], "O61": [3.68, 9.11, 6.22], "O62": [1.93, 9.9, 2.62], "O63": [4.82, 9.22, 3.61], "O64": [3.64, 5.18, 8.39], "O65": [3.09, 3.83, 5.69], "O66": [1.45, 10.37, 8.0], "O67": [6.83, 5.65, 10.36], "O68": [10.8, 9.4, 4.0], "O69": [7.43, 9.58, 9.54], "O70": [8.7, 3.3, 9.53], "O71": [5.19, 3.88, 1.0], "O72": [4.59, 9.8, 0.91], "O73": [10.36, 1.11, 5.24], "O74": [10.9, 5.29, 9.55], "O75": [10.77, 5.75, 5.37], "O76": [11.31, 2.68, 0.22], "O77": [8.23, 3.85, 2.61], "O78": [10.13, 10.65, 6.89], "O79": [1.21, 0.68, 1.27], "O80": [7.32, 10.61, 6.35], "O81": [3.87, 0.41, 2.86], "O82": [4.89, 2.86, 3.86], "O83": [4.78, 6.4, 5.62], "O84": [0.61, 7.05, 3.71], "O85": [8.97, 8.03, 5.23], "O86": [11.13, 9.45, 9.7], "O87": [3.12, 5.68, 3.22], "O88": [3.99, 2.48, 8.36], "O89": [1.44, 4.62, 0.89], "O90": [6.41, 3.6, 7.66], "O91": [7.94, 11.42, 11.49], "O92": [1.64, 11.42, 5.45], "O93": [8.78, 5.41, 7.77], "O94": [8.81, 7.41, 9.81], "O95": [6.26, 4.95, 3.9], "O96": [1.96, 7.69, 9.03], "O97": [2.93, 2.95, 2.04], "O98": [4.73, 6.87, 1.54], "O99": [4.23, 11.32, 8.5], "O100": [11.12, 4.16, 2.37], "O101": [0.59, 2.06, 3.55], "O102": [10.52, 3.43, 7.15], "O103": [0.98, 8.34, 6.09], "O104": [6.22, 1.19, 9.64], "O105": [4.39, 12.73, 11.95], "O106": [6.98, 8.09, 11.87], "O107": [1.58, 1.91, 6.97], "O108": [7.24, 7.52, 3.21], "O109": [8.74, 11.14, 3.92], "O110": [4.19, 0.26, 5.72], "Na111": [11.06, 9.32, 0.45]}}, "gap_in_hse06_ev": 5.34, "gap_in_r2scan_ev": 4.25, "levels": [{"charges": "+1/0", "above_valence_edge_in_hse06_ev": 4.57, "below_conduction_edge_in_hse06_ev": 0.77, "above_valence_edge_in_r2scan_ev": 3.77, "notes_on_hse06": ["Here a carrier lies mainly on the film's atoms beyond the defect's first neighbours at charge 0, in a trap that the film has anyway or that the defect made."]}], "states_in_hse06": [{"charge": "+1", "unpaired_electrons": 0, "lowest_of_the_charges_tried_at_fermi_levels": "below 4.57 eV", "formation_energy_in_r2scan_ev": -3.35, "correction_included_in_hse06_ev": 0.15, "bonds_of_the_added_Na": "O at 2.22, O at 2.31, O at 2.39, O at 2.43, O at 2.47, O at 2.55 Å", "unpaired_electrons_tried_in_either_method": [0], "starts": {"HSE06": 1, "r²SCAN": 7}, "largest_force_ev_per_angstrom": 0.038, "relaxed_positions_of_atoms_that_moved_over_0.15_angstrom": {"La25": [11.52, 6.29, 1.75], "La33": [2.78, 8.14, 4.18], "La40": [11.33, -0.01, 3.44], "O58": [9.79, 8.03, 1.84], "O62": [2.08, 9.71, 2.54], "O84": [0.54, 7.1, 3.56], "O107": [1.47, 2.02, 6.91], "Na111": [11.98, 9.07, 2.04]}}, {"charge": "0", "unpaired_electrons": 1, "carriers": "some trapped elsewhere in the film", "lowest_of_the_charges_tried_at_fermi_levels": "above 4.57 eV", "formation_energy_in_r2scan_ev": 0.42, "bonds_of_the_added_Na": "O at 2.23, O at 2.31, O at 2.40, O at 2.43, O at 2.45, O at 2.55 Å", "atoms_with_most_spin": [{"atom": "Hf12", "spin": 0.25, "from_the_added_atom_angstrom": 6.8, "bonds": "O at 2.04, O at 2.12, O at 2.12, O at 2.14, O at 2.15, O at 2.15 Å"}, {"atom": "La27", "spin": 0.24, "from_the_added_atom_angstrom": 7.9, "bonds": "O at 2.27, O at 2.40, O at 2.45, O at 2.50, O at 2.59, O at 3.05 Å"}, {"atom": "La37", "spin": 0.14, "from_the_added_atom_angstrom": 7.2, "bonds": "O at 2.30, O at 2.35, O at 2.39, O at 2.48, O at 2.54, O at 2.61 Å"}], "unpaired_electrons_tried_in_either_method": [1], "starts": {"HSE06": 2, "r²SCAN": 14}, "largest_force_ev_per_angstrom": 0.015, "relaxed_positions_of_atoms_that_moved_over_0.15_angstrom": {"La25": [11.5, 6.27, 1.75], "La27": [5.11, 4.31, 9.6], "La35": [-1.15, 3.2, 4.7], "La40": [11.3, -0.04, 3.42], "O54": [6.68, 7.5, 7.66], "O58": [9.78, 8.02, 1.84], "O64": [3.45, 5.25, 8.36], "O67": [6.91, 5.59, 10.53], "O77": [8.1, 3.81, 2.49], "O84": [0.53, 7.09, 3.57], "O107": [1.23, 2.19, 6.76], "Na111": [11.98, 9.06, 2.02]}}]}